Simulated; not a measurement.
{"formula": "C7H13N3", "space_group": "P-1", "property": "band gap", "method": {"name": "HSE06, without phonons or spin–orbit coupling, but for the values that name the coupling", "program": "dft", "known_error": "In our tests on crystals of molecules or rare-gas atoms, HSE06's gap was 2 to 4.6 eV narrower than our G₀W₀'s and 3.8 narrower than one measured band gap, though 0.3 above one edge of absorption."}, "notes": ["Coordinates of k are in the reciprocal axes of the conventional cell."], "values": {"band_gap_eV": 5.2, "gap_type": "indirect", "valence_top_at": "Γ", "conduction_bottom_at": "zone-boundary point k = (0, 0.5, 0)", "least_direct_gap_eV": 5.28, "least_direct_gap_at": "zone-boundary point k = (0, 0.5, 0)", "band_gap_with_spin_orbit_eV": 5.2}, "structure": {"cell": {"a": 5.659, "b": 8.366, "c": 8.379, "alpha": 68.2, "beta": 75.84, "gamma": 72.3}, "sites": [["C", "2i", 0.0134, 0.2732, 0.1567], ["C", "2i", 0.113, 0.255, 0.6725], ["C", "2i", 0.1683, 0.6679, 0.2991], ["C", "2i", 0.1768, 0.9507, 0.6772], ["C", "2i", 0.262, 0.657, 0.7733], ["C", "2i", 0.2769, 0.9643, 0.2107], ["C", "2i", 0.3067, 0.8006, 0.1616], ["H", "2i", 0.0629, 0.3362, 0.017], ["H", "2i", 0.1442, 0.2875, 0.2253], ["H", "2i", 0.1803, 0.2006, 0.799], ["H", "2i", 0.2026, 0.5499, 0.2611], ["H", "2i", 0.2403, 0.6252, 0.4222], ["H", "2i", 0.2096, 0.3591, 0.5901], ["H", "2i", 0.2387, 0.8415, 0.0373], ["H", "2i", 0.3532, 0.1325, 0.4991], ["H", "2i", 0.2821, 0.561, 0.7079], ["H", "2i", 0.3213, 0.9246, 0.3424], ["H", "2i", 0.376, 0.5895, 0.8793], ["H", "2i", 0.409, 0.0414, 0.1225], ["H", "2i", 0.5066, 0.7372, 0.1427], ["N", "2i", 0.0275, 0.0845, 0.197], ["N", "2i", 0.1898, 0.121, 0.5856], ["N", "2i", 0.3494, 0.8138, 0.6541]], "relaxed_in": "r²SCAN+rVV10", "starting_structure": "a measured one from the Crystallography Open Database"}, "ground_state": {"method": "r²SCAN+rVV10", "program": "dft", "energy_above_hull_meV_per_atom": 132, "band_gap_eV": 4.18, "magnetic_order": "none"}, "notes_on_the_results": {"notes": ["Spin–orbit coupling doesn't change the gap in r²SCAN on this structure, and so is taken not to change HSE06's.", "The remaining notes are on the crystal's structure and ground state.", "Its volume ends 8% smaller than in the measured structure from which it began. The calculation leaves out thermal and zero-point expansion."]}, "run_times": {"this_property": ["HSE06 single point with band energies (46 atoms, 18 k-points, bands at 6 k-points): 18 s on 16 vCPUs (AMD EPYC).", "r²SCAN single point, 2 runs (46 atoms): 6 s (36 k-points) and 12 s (120 k-points) on 16 vCPUs (AMD EPYC).", "r²SCAN single point with band energies, 3 runs (46 atoms, 36 k-points): from 6 s (bands at 15 k-points) to 12 s (bands at 140 k-points) on 16 vCPUs (AMD EPYC), summing to 27 s.", "r²SCAN+SOC single point with band energies (46 atoms, 36 k-points, with a search for the band edges over many further k-points): 16 s on 16 vCPUs (AMD EPYC).", "Together these used 21 vCPU-minutes.", "Of these, the runs added for a study of the band edges with spin–orbit coupling (methods run: r²SCAN, r²SCAN+SOC) used 16 vCPU-minutes.", "A calculation may also rest on runs that weren't added for it."]}}